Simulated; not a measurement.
{"formula": "YBiF6", "space_group": "Fm-3m", "property": "band gap", "method": {"name": "HSE06, without phonons or spin–orbit coupling, but for the values that name the coupling", "program": "dft", "known_error": "In our tests on 56 compounds of Tl, Pb or Bi, HSE06 without spin–orbit coupling missed the measured gap by 0.5 eV on average, and was usually too wide."}, "notes": ["The change that spin–orbit coupling makes to the gap is from HSE06 made self-consistent with it.", "In our tests on 16 gaps under 4 eV, HSE06 with the coupling was 0.2 eV narrower than measured on average, and it can be 1 eV narrower in an ionic crystal."], "values": {"band_gap_eV": 6.93, "gap_type": "direct", "valence_top_at": "L", "conduction_bottom_at": "L", "least_direct_gap_eV": 6.93, "band_gap_with_spin_orbit_eV": 5.69, "least_direct_gap_with_spin_orbit_eV": 5.69}, "structure": {"cell": {"a": 8.882}, "sites": [["Y", "4a", 0, 0, 0], ["Bi", "4b", 0.5, 0.5, 0.5], ["F", "24e", 0.245, 0, 0]], "relaxed_in": "r²SCAN", "starting_structure": "a calculated one from the Alexandria database"}, "ground_state": {"method": "r²SCAN", "program": "dft", "energy_above_hull_meV_per_atom": 117, "band_gap_eV": 6.04, "band_gap_with_spin_orbit_eV": 4.78, "magnetic_order": "none"}, "notes_on_the_results": {"notes": ["The remaining notes are on the crystal's structure and ground state.", "The crystal's relaxation began in space group R-3 with 8 atoms in the primitive cell, and ended within 0.03 Å of the higher symmetry of space group Fm-3m."]}, "run_times": {"this_property": ["HSE06 single point with band energies, 2 runs (8 atoms, 3×3×3 k-mesh): 9 s (bands at 3 k-points) and 12 s (bands at 2 k-points) on 16 vCPUs (AMD EPYC).", "HSE06+SOC single point with band energies (8 atoms, 3×3×3 k-mesh, bands at 2 k-points): 41 s on 16 vCPUs (AMD EPYC).", "Together these used 17 vCPU-minutes."]}}